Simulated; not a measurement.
{"formula": "FeCo2Pt5", "space_group": "Pbam", "property": "magnetic ground state among collinear orders", "method": {"name": "r²SCAN", "program": "dft", "known_error": "On metals of V to Ni other than oxides and halides in our tests, it told rightly whether a magnet has a net moment or is an antiferromagnet in 82 of 96, made strong magnets' net moments 14% too large on average, and gave moments to 13 of 22 that have no magnetic order. Its competing phases and elements may have used any of our builds. Put on one zero, their energies agreed within 0.13 meV per atom in nine of ten, but about one magnetic run in fifty ended in another state."}, "notes": ["The moments are spins alone, and a site's is that within a sphere whose radius is about 0.4 of its atom's shortest bond.", "A label such as Pt1 counts that element's sites, in the structure's order.", "The values with spin–orbit coupling rest on a further run, with no atom moved and the spins started along c. All the others leave it out.", "Moments that are too large can reverse the polarisation's sign, as they do in iron.", "r²SCAN puts the magnetic metals Cr, Fe and Co too low in energy beside many of their compounds, so one that has been made can seem unstable, most of all where that element is among its competing phases.", "In our tests r²SCAN made most magnetic metals' net moments too large, a few by over half. A weak moment can be several times too large, and even a large one may not be real."], "caution": "Some of these results are doubtful; see the notes after them.", "structure": {"cell": {"a": 5.429, "b": 10.887, "c": 3.818}, "sites": [["Fe", "2a", 0, 0, 0], ["Co", "4h", 0.2486, 0.3752, 0.5], ["Pt", "2c", 0, 0.5, 0], ["Pt", "4g", 0.0142, 0.7571, 0], ["Pt", "4h", 0.2406, 0.1187, 0.5]], "relaxed_in": "r²SCAN", "starting_structure": "a calculated one from the Alexandria database"}, "values": {"magnetic_order": "ferromagnetic", "kind_of_order_is_decided_in_this_method": false, "net_moment_μB_per_formula_unit": 9.12, "magnetisation_T": 0.94, "site_moments_μB": {"Fe": 3.39, "Co": 2.2, "Pt1": 0.32, "Pt2": 0.36, "Pt3": 0.34}, "spin_polarisation_at_fermi_level_percent": -37, "with_spin_orbit": {"sizes_of_spin_moments_μB": {"Fe": 3.38, "Co": 2.2, "Pt": 0.34}, "net_spin_moment_μB_per_formula_unit": 9.09}, "without_it_on_the_same_k_points": {"sizes_of_spin_moments_μB": {"Fe": 3.39, "Co": 2.21, "Pt": 0.35}, "net_spin_moment_μB_per_formula_unit": 9.2}, "list_of_orders": [{"order": "parallel spins", "energy_meV_per_magnetic_atom": 0}, {"order": "spins opposed in none of the Co–Fe pairs at 2.71 Å, 1/3 of the Co–Co pairs at 3.82 Å, 1/3 at 3.85 Å and 3/4 of the Co–Fe pairs at 4.70 Å", "energy_meV_per_magnetic_atom": 4.4}, {"order": "spins opposed in none of the Co–Fe pairs at 2.71 Å, none of the Co–Co pairs at 3.82 Å, 2/3 at 3.85 Å and half of the Co–Fe pairs at 4.70 Å", "energy_meV_per_magnetic_atom": 42}, {"order": "spins opposed in all of the Co–Fe pairs at 2.71 Å, 1/3 of the Co–Co pairs at 3.82 Å, 1/3 at 3.85 Å and 1/4 of the Co–Fe pairs at 4.70 Å", "energy_meV_per_magnetic_atom": 108}, {"order": "Co opposed to Fe (spins opposed in all of the Co–Fe pairs at 2.71 Å, none of the Co–Co pairs at 3.82 Å, none at 3.85 Å and all of the Co–Fe pairs at 4.70 Å)", "energy_meV_per_magnetic_atom": 201}]}, "ground_state": {"method": "r²SCAN", "program": "dft", "energy_above_hull_meV_per_atom": 28}, "notes_on_the_results": {"notes": ["By their coarse meshes of k-points, the list's energies can be several meV off.", "The polarisation is averaged over about 0.1 eV, and is negative since it favours the minority spin.", "The magnetic order is undecided, since the lowest states are too close to rank with confidence. One of them has opposed spins and no net moment, and the values are for another.", "This is the lowest state found from 31 collinear starts. The list's distances and energies, per Fe or Co atom, are from rougher runs with fewer k-points, on the structure relaxed from parallel spins. With the two compared states relaxed and with the full k-points, the best other state lies 0.4 meV per Fe or Co atom higher. The list leaves out further states, from +46 up."]}}